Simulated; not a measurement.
{"formula": "BaCoO2Cl", "space_group": "Cmcm", "property": "orbital make-up of the electronic states", "method": {"name": "r²SCAN+U (U = 2.3 eV on Co), with Löwdin's projections of the states", "program": "our DFT code", "known_error": "In our tests on eleven compounds of Cr to Ni, VASP's U, which acts on other orbitals than our DFT code's, gave the d states 1 to 9 points more of the valence edge, in one made the lowest empty state another band's, and moved the d states' centre up by up to 0.4 eV and the anion's p down by up to 0.6 in the five where those were compared, while another choice of orbitals often changes a share by 10 to 60% of itself."}, "notes": ["Our DFT code projects the states on free atoms' orbitals, made orthogonal by Löwdin's method, and our own script averages over energy, so counts and shares are approximate.", "A shell's centre is the mean energy of the middle 80% of its filled states, over all its element's atoms, and its marks are the means around their 10% and 90% points. Its count includes its share of the bonds, so a formally empty shell has one too.", "What a shell has below the lowest energy that is counted, as in the 2s bands of N, O and F, is left out, so its count can be short.", "Energies are from the valence-band top, and states are counted down to −12 eV, or −17 for Ba 5p. A shell may have gaps between its marks, so its centre is a mean and needn't be a level. Weight in a distant band can pull a mark far out, and the centre too.", "The U lowers the filled states of the shell that it acts on and raises the empty ones, so these figures depend on its size.", "The shares of the highest filled and the lowest empty state are means over any states that are degenerate with them. Those within 0.3 eV can differ, since a flatter band nearby can outweigh that state.", "The rest of the states lies in shells that aren't named, such as most elements' outer s, or in no orbital, as between the atoms. Most metals' empty p shells aren't projected on, so their neighbours' counts and shares take in part of that weight.", "The empty d shell of Ba is projected on for the shares, and not for the counts.", "The d shell of Ba is wide enough to take in part of the neighbours' states, so its weight in the filled states can be too high.", "These states are calculated without spin–orbit coupling, which would split Ba 5p.", "The remaining notes are on the crystal's structure and ground state.", "In our tests on oxides, the gap in r²SCAN with a U missed measured ones by 0.5 eV on average, and was about as often too wide as too narrow.", "r²SCAN+U can choose the wrong magnetic order, or give one to a crystal that really has none."], "caution": "The crystal's structure or ground state is in some doubt; see the notes after the results.", "structure": {"cell": {"a": 5.758, "b": 13.329, "c": 5.39}, "sites": [["Ba", "4c", 0, 0.1279, 0.25], ["Co", "4c", 0, 0.4914, 0.25], ["O", "8e", 0.286, 0, 0], ["Cl", "4c", 0, 0.7452, 0.25]], "relaxed_in": "r²SCAN+U (U = 2.3 eV on Co)", "starting_structure": "a calculated one from the Alexandria database"}, "values": {"filled_shells": {"Ba 5p": {"electrons_per_atom": 5.9, "centre_eV": -10.82, "lower_mark_eV": -11.0, "upper_mark_eV": -10.2}, "Co 3d": {"electrons_per_atom": 7.0, "centre_eV": -3.32, "lower_mark_eV": -5.3, "upper_mark_eV": -0.7}, "O 2p": {"electrons_per_atom": 5.1, "centre_eV": -2.51, "lower_mark_eV": -5.1, "upper_mark_eV": -0.9}, "Cl 3p": {"electrons_per_atom": 5.8, "centre_eV": -1.82, "lower_mark_eV": -2.5, "upper_mark_eV": -1.2}}, "shares_within_0.3_eV_of_the_valence_band_top_percent": {"Co 3d": 54, "O 2p": 40, "Cl 3p": 1, "Ba 5d": 1, "the rest": 3}, "shares_within_0.3_eV_of_the_conduction_band_bottom_percent": {"Co 3d": 46, "O 2p": 42, "Ba 5d": 5, "the rest": 6}, "shares_of_the_highest_filled_state_percent": {"Co 3d": 57, "O 2p": 40, "Ba 5d": 2, "the rest": 1}, "shares_of_the_lowest_empty_state_percent": {"Co 3d": 46, "O 2p": 40, "Ba 5d": 6, "the rest": 8}}, "ground_state": {"method": "r²SCAN+U", "program": "our DFT code", "energy_above_hull_meV_per_atom": 18, "magnetic_order": "antiferromagnetic"}, "notes_on_the_results": {"notes": ["The highest energy at which Ba 5p holds most of the states is −10.53 eV, and the next band begins 4.70 eV above that.", "The remaining notes are on the crystal's structure and ground state.", "The electrons with a U may settle in several states, and this is the lowest that a search found in this cell."]}, "run_times": {"this_property": ["Our DFT code, r²SCAN+U single point with density of states, 2 runs (10 atoms, 5×5×5 k-mesh, 11×11×11 k-mesh for the density of states, spin-polarised): 71 to 89 s each on 16 vCPUs (Intel Xeon).", "Of these, the runs added for the analysis of the shells (methods run: r²SCAN+U) used 24 vCPU-minutes.", "Of these, the runs added for the analysis of the band edges (methods run: r²SCAN+U) used 19 vCPU-minutes.", "A calculation may also rest on runs that weren't added for it."]}}